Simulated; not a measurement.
{"formula": "WMo2Te2Se2S2", "space_group": "P3m1", "property": "optical response and colour of a metal", "method": {"name": "r²SCAN+rVV10", "program": "dft", "known_error": "In our tests on 21 metals, its reflectance near 633 nm missed the measured one by 4 percentage points in the median, but by 19 to 28 in copper, TiN and AuAl₂, and in an earlier test by 38 in VN."}, "notes": ["The spectrum is that of independent particles, without local fields or spin–orbit coupling. The free electrons' damping isn't calculated, but taken as 0.1 eV. The transitions between bands are smeared by 0.1 eV, and their lifetimes, which would smooth peaks and dips, are left out.", "A reflectance is a flat surface's at normal incidence, and the colour is that of its mirror reflection in daylight. They and ε are means over polarisations. The film is free-standing and has that mean ε, and the sunlight is AM1.5G. The sphere is far smaller than the wavelength, and a value for a range is a mean over photon energy.", "Local fields would change ε most for light polarised perpendicular to its layers."], "caution": "Some of these results are doubtful; see the notes after them.", "values": {"unscreened_plasma_energy_of_free_electrons_eV": null, "polarisation_of_plasmon_and_onset": "none, as they are those of the mean ε", "lowest_plasmon_eV": null, "interband_onset_eV": 1.11, "reflectance_percent": {"450 nm": 42, "550 nm": 40, "633 nm": 39, "650 nm": 40}, "permittivity_at_633_nm": {"ε1": 14, "ε2": 9.4}, "interband_ε2": {"0.5 eV": 0.02, "0.75 eV": 0.01, "1 eV": 0.08, "1.25 eV": 3.6, "1.5 eV": 6.2, "2 eV": 8.6, "3 eV": 13, "5 eV": 12}, "colour_CIELAB": {"L*": 69, "a*": -1, "b*": -2, "C*": 3}, "sunlight_absorbed_by_an_opaque_piece_percent": 61, "daylight_through_a_10_nm_film_percent": 35, "width_of_hyperbolic_range_eV": 0.0, "absorption_of_a_small_sphere_in_water_um2_per_um3": {"400 to 700 nm": 5.7, "700 to 1350 nm": 0.95}, "mean_interband_ε2_from_800_to_2500_nm": 1.7}, "structure": {"cell": {"a": 3.324, "c": 20.596}, "sites": [["W", "1a", 0, 0, 0], ["Mo", "1b", "1/3", "2/3", 0.3074], ["Mo", "1b", "1/3", "2/3", 0.6738], ["Te", "1a", 0, 0, 0.5825], ["Te", "1a", 0, 0, 0.7652], ["Se", "1a", 0, 0, 0.2272], ["Se", "1a", 0, 0, 0.3876], ["S", "1b", "1/3", "2/3", 0.0735], ["S", "1b", "1/3", "2/3", 0.9265]], "relaxed_in": "r²SCAN+rVV10", "starting_structure": "a calculated one from the Alexandria database"}, "ground_state": {"method": "r²SCAN+rVV10", "program": "dft", "energy_above_hull_meV_per_atom": 70, "magnetic_order": "none"}, "notes_on_the_results": {"notes": ["In this method it is a semimetal, whose few free carriers depend on how the Fermi level is smeared. Their plasma energy comes out about 0.3 eV (0.4 across c and 0.0 along c), which is too rough to count as a value, and the plasmon gets none either.", "Up to 8 eV, the mean ε₂ of the transitions between bands has local peaks of 10 at 1.9 eV, 15 at 3.8 eV and 14 at 4.7 eV. It first reaches 1 at 1.11 eV.", "At 633 nm, by axis, ε is 15 + 13i across c and 12 + 1.9i along c. Depending on the polarisation, it reflects 43% across c and 31% along c, a contrast of 12 points.", "Between 0.5 and 5 eV, a small sphere of it in water absorbs with its most prominent peak at 2.00 eV, where its cross-section for each volume is 4.2 μm² per μm³ and ε is 15 + 12i for the polarisation that absorbs most. By 5 eV that cross-section has risen further, to 37. The sphere's plasmon needs ε₁ near −3.5 and a small ε₂.", "From 5.90 eV to 7.79 eV, ε₁ is negative for one polarisation and positive for another, and that is the widest of several such stretches. But to count as hyperbolic it has to be larger in size than ε₂ in both, and no such range is 0.05 eV wide. Within that stretch it comes nearest at 6.40 eV, where ε is −3.9 + 5.7i across c and 3.4 + 7.0i along c.", "The remaining notes are on the crystal's structure and ground state.", "The ground state's bands, in r²SCAN+rVV10, touch or overlap only slightly, and that functional can close a real gap."]}, "run_times": {"this_property": ["r²SCAN+rVV10 single point with independent-particle optics (9 atoms, 441 k-points, 131 bands, k·p interpolation between the k-points): 1.8 min on 4 vCPUs (AMD EPYC)."]}}